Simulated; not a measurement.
{"formula": "MgS", "space_group": "Fm-3m", "property": "the thermal expansion, the Grüneisen parameter, and the volume and bulk modulus when warm", "method": {"name": "quasi-harmonic phonons, starting from the crystal as relaxed in r²SCAN", "program": "The DFT code; the learned potential PET-OMAD; the learned potential PET-MAD; the learned potential PET-OMat", "settings": {"functional": "r2SCAN", "axes": false}, "run_in": "r²SCAN", "by_quantity": ["bulk modulus: r²SCAN, Reuss's bound at 300 K", "Grüneisen parameter, linear thermal expansion: r²SCAN, quasi-harmonic to first order, at 300 K", "heat capacity: r²SCAN, quasi-harmonic to first order, at constant pressure, with the electrons' part, if any, at 300 K", "mean linear thermal expansion: r²SCAN, quasi-harmonic to first order"], "in_general": "Phonons at a few wavevectors are calculated with the crystal pulled and pushed, after relaxing it in the chosen functional. Grüneisen's relation gives the expansion, at the volume of 0 K. Further anharmonicity and magnetic disorder are left out. For 50 simple crystals at 300 K, PBEsol and r²SCAN were typically 5–10% off measurement, and one time in ten a quarter off (Adachi, 2009; Corruccini and Gniewek, 1961; others). The DFT code gives the forces and stresses. Our own scripts take the compliance and the phonons by finite differences, and sum over the modes. Learned potentials, on structures that they relaxed, usually guide the choice of wavevectors and swelling.", "caveats": ["Learned potentials only chose its wavevectors and screened its stability.", "Here the full approximation takes each frequency as a straight line in the strain. In our test on seven cubic crystals, a fifth to a third of its rise over the first-order value came from that simplification.", "This first-order formula was chosen here over the full quasi-harmonic one because it matched measured expansions better, and this crystal may have been among those compared."]}, "caution": "Some of these results are doubtful; see the notes after them.", "values": {"mean_linear_thermal_expansion_at_300_K_by_r²SCAN_in_10⁻⁶/K": 15.7, "mean_linear_thermal_expansion_from_300_to_1000_K_by_r²SCAN_in_10⁻⁶/K": 16.8, "mean_Grüneisen_parameter_at_300_K_by_r²SCAN": 1.73, "thermal_pressure_coefficient_at_300_K_by_r²SCAN_in_MPa/K": 3.65, "Reuss_bulk_modulus_at_300_K_by_r²SCAN_in_GPa": "75.3 (and 79.8 at 0 K without vibrations)", "heat_capacity_at_constant_pressure_at_300_K_by_r²SCAN_in_J/(K·mol_of_atoms)": 23.1, "volume_at_300_K_with_vibrations_by_r²SCAN_in_Å³_per_atom": "17.92 (and 17.62 without them)", "mean_linear_thermal_expansion_at_300_K_in_the_full_quasi-harmonic_approximation_by_r²SCAN_in_10⁻⁶/K": 16.9, "share_of_the_positive_part_of_the_expansion_at_300_K_that_modes_with_a_negative_Grüneisen_parameter_cancel_by_r²SCAN_in_%": 0}, "structure": {"cell": {"a": 5.204}, "sites": [["Mg", "4a", 0, 0, 0], ["S", "4b", 0.5, 0.5, 0.5]], "relaxed_in": "r²SCAN", "starting_structure": "a measured one from the Crystallography Open Database"}, "notes_on_the_results": {"notes": ["Thermal expansion, quasi-harmonic to first order, in the DFT code with r²SCAN. The phonons are frozen waves at 2 special wavevectors, in supercells of up to 8 atoms, with the crystal pulled and pushed by up to 0.8%. The wavevectors were chosen by the learned potentials PET-OMAD and PET-MAD, which give 19.2 and 14.5 × 10⁻⁶/K for the mean coefficient, on structures that the potentials relaxed and DFT didn't. In our tests such a set typically missed a denser one's mean coefficient by 1%, and one time in ten by 4%.", "At 300 K the mean linear coefficient is 15.7 × 10⁻⁶/K. The mean coefficient is 7.9 at 100 K, 13.9 at 200 K, 16.4 at 400 K, 16.7 at 500 K, 17.0 at 700 K and 17.2 at 1000 K, and averages 16.8 from 300 to 1000 K. By 1300 K its mean length has changed by over 1.7%, beyond which this first-order theory isn't trusted. At face value, and if the crystal stays solid, it gives 17.3 at 1300 K. The modes and the stiffness are kept as at 0 K, so a real crystal's coefficient usually rises further when hot.", "At 300 K the coefficient is the mean Grüneisen parameter, 1.73, times the heat capacity, 2.11 J/(K cm³), over three times the bulk modulus, 77.6 GPa by Reuss's bound, all at the volume that zero-point motion gives at 0 K. The first two multiply to the thermal pressure coefficient, by which the pressure rises at fixed volume: 3.65 MPa/K. The full quasi-harmonic approximation, which lets the crystal soften as it swells, gives 16.9 × 10⁻⁶/K, and in insulators tends to overshoot. Here the full approximation takes each frequency as a straight line in the strain. In our test on seven cubic crystals, a fifth to a third of its rise over the first-order value came from that simplification.", "The lowest third of the modes, at 157 cm⁻¹ on average and with 65% of their kinetic energy on Mg, have a Grüneisen parameter of 1.43, and add 4.6 × 10⁻⁶/K to the mean coefficient. For the middle third (226 cm⁻¹, 66% on S) those are 1.92 and 5.8, and for the highest (293 cm⁻¹, 51% on Mg) 1.87 and 5.3. In our test, a finer set of wavevectors typically moved such a parameter by under 0.1, but by up to 0.4, and a frequency by up to 6%. No mode at these wavevectors has a negative Grüneisen parameter.", "Zero-point motion changes the static crystal's volume by +0.84%, and warming to 300 K by a further +0.88%, which makes 17.92 Å³ per atom. That takes the bulk modulus from the static crystal's 79.8 GPa to 75.3. The heat capacity at 300 K is 22.5 J/(K·mol of atoms) at constant volume, and 23.1 at constant pressure.", "The calculated modes' frequencies follow, in cm⁻¹ at the volume of 0 K, with each one's Grüneisen parameter under an even pressure in brackets. At q = (1/4, 1/4, 1/4), which stands for 25.0% of the zone: 2 × 114 (1.98), 198 (1.11), 2 × 223 (2.81), 394 (1.02). At q = (3/4, 1/4, 1/4), which stands for 75.0% of the zone: 156 (1.02), 187 (1.47), 232 (1.03), 234 (2.78), 269 (2.18), 304 (1.49). Here q is in the reciprocal axes of the conventional cell.", "In DFT the crystal is stable at the wavevectors that were calculated, near the volume that zero-point motion gives it, and hasn't been tested elsewhere. It is stable throughout the zone in the learned potentials PET-OMAD, PET-MAD and PET-OMat, on structures that the potentials relaxed and DFT didn't. Left out are defects, melting and other changes of phase, and any anharmonicity beyond the modes' shift with strain."], "on_the_method": {"caveats": ["The wavevectors were chosen by the learned potentials PET-OMAD and PET-MAD, which give 19.2 and 14.5 × 10⁻⁶/K for the mean coefficient, on structures that the potentials relaxed and DFT didn't. In our tests such a set typically missed a denser one's mean coefficient by 1%, and one time in ten by 4%.", "For the middle third (226 cm⁻¹, 66% on S) those are 1.92 and 5.8, and for the highest (293 cm⁻¹, 51% on Mg) 1.87 and 5.3. In our test, a finer set of wavevectors typically moved such a parameter by under 0.1, but by up to 0.4, and a frequency by up to 6%."]}}, "run_times": {"this_calculation": ["The learned potential PET-OMAD, relaxation, and quasi-harmonic phonons in supercells (2-atom unit cell): 36 s on 4 vCPUs (AMD EPYC).", "The learned potential PET-MAD, relaxation, and quasi-harmonic phonons in supercells (2-atom unit cell): 46 s on 4 vCPUs (AMD EPYC).", "The learned potential PET-OMat, relaxation, and quasi-harmonic phonons in supercells (2-atom unit cell): 35 s on 4 vCPUs (AMD EPYC).", "r²SCAN single point, 12 runs: from 1 s (2 atoms, 9×9×9 k-mesh) to 40 s (8 atoms, 120 k-points) on 4 vCPUs, summing to 2.8 min.", "Together these used 19 vCPU-minutes."]}}